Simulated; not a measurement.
{"formula": "MgHgTe2", "space_group": "Pmn2_1", "property": "Pockels effect", "method": {"name": "r²SCAN perturbation theory for χ⁽²⁾, the Raman tensors and the Born charges, and r²SCAN+rVV10 finite displacements for the vibrations at Γ, in a clamped cell at 0 K and at low optical frequency", "program": "The DFT code, with our own scripts for combining those by Veithen, Gonze and Ghosez's formula", "known_error": "In our tests on three crystals whose gaps in r²SCAN are under 1.5 eV, CdSe's r was 0.9 times the measured one, GaAs's 1.4 times, and CuCl's had the wrong sign."}, "notes": ["r is in Voigt's notation, with x, y and z along a, b and c. Symmetry gives the entries that aren't listed, and all change sign in the inverted crystal.", "Each largest value is over all polarisations of the light and directions of the field. The field's sense, which isn't given, is the one that makes r positive, and its parts' signs follow that.", "A field E changes the refractive index n by −n³rE/2.", "A direction in square brackets is a lattice vector's.", "The tests that give the known error had no compound of Hg.", "The values leave out spin–orbit coupling.", "The remaining notes are on the crystal's structure and ground state.", "Without spin–orbit coupling, a narrow gap in r²SCAN+rVV10 of a compound of Sb, Te, Hg or Tl can be too wide as well as too narrow.", "With spin–orbit coupling a gap in r²SCAN+rVV10 is usually too narrow, so it needn't be nearer the real one than the gap without."], "values": {"largest_r_pm_per_V": 13.0, "largest_n3r_pm_per_V": 302, "largest_n3r_over_the_permittivity_along_the_field_pm_per_V": 23.0, "of_the_largest_r": {"light_polarised": "at θ = 56° from z and φ = 0° from x", "field": "at θ = 50° from z and φ = 0° from x", "electrons_part_pm_per_V": 8.3, "ions_part_pm_per_V": 4.75, "clamped_permittivity_along_the_field": 13.3, "vibrations_that_give_most": [{"frequency_cm-1": 30, "part_pm_per_V": 2.16, "kinetic_energy": "61% on Te, 28% on Hg and 11% on Mg"}, {"frequency_cm-1": 49, "part_pm_per_V": 1.37, "kinetic_energy": "62% on Te, 26% on Hg and 12% on Mg"}, {"frequency_cm-1": 24, "part_pm_per_V": 0.68, "kinetic_energy": "70% on Hg and 27% on Te"}]}, "of_the_largest_n3r_over_the_permittivity": {"light_polarised": "at θ = 65° from z and φ = 0° from x", "field": "along [101]", "refractive_index": 2.862, "r_pm_per_V": 12.8, "electrons_part_pm_per_V": 7.87, "ions_part_pm_per_V": 4.92, "clamped_permittivity_along_the_field": 13.0, "vibrations_that_give_most": [{"frequency_cm-1": 49, "part_pm_per_V": 1.9, "kinetic_energy": "62% on Te, 26% on Hg and 12% on Mg"}, {"frequency_cm-1": 30, "part_pm_per_V": 1.38, "kinetic_energy": "61% on Te, 28% on Hg and 11% on Mg"}]}, "r_pm_per_V": {"r13": 11.7, "r51": 10.8, "r23": -8.2, "r42": -7.65, "r33": 1.01}, "electrons_parts_pm_per_V": {"r13": 6.78, "r51": 7.42, "r23": -5.89, "r42": -5.85, "r33": 0.2}, "ions_parts_pm_per_V": {"r13": 4.92, "r51": 3.39, "r23": -2.31, "r42": -1.8, "r33": 0.81}, "refractive_indices_for_light_polarised": {"along a": 2.887, "along b": 2.75, "along c": 2.759}}, "structure": {"cell": {"a": 4.598, "b": 9.135, "c": 6.483}, "sites": [["Mg", "2a", 0, 0.1231, 0], ["Hg", "2a", 0, 0.6255, 0.0043], ["Te", "2a", 0, 0.3714, 0.2505], ["Te", "2a", 0, 0.8793, 0.2586]], "relaxed_in": "r²SCAN+rVV10", "starting_structure": "a calculated one from the Alexandria database"}, "ground_state": {"method": "r²SCAN+rVV10", "program": "dft", "energy_above_hull_meV_per_atom": 12, "magnetic_order": "none"}, "notes_on_the_results": {"notes": ["The electrons' response keeps r²SCAN's own gap, which is about 1.0 eV on its k-mesh, though a mesh can miss the band edges. The cell is clamped, as above its acoustic resonances, so the part that a piezoelectric strain adds is left out.", "The product n³r is largest for about the same light and field as r."]}, "run_times": {"this_property": ["r²SCAN DFPT Raman tensors and χ⁽²⁾ with their ground state (8 atoms, 60 k-points, 385-point k-mesh for the density and further k-points of its own for the field's response): 11 min on 16 vCPUs (AMD EPYC).", "r²SCAN+rVV10 finite-difference Γ-point phonons with their ground state (8 atoms, 90 k-points): 81 s on 16 vCPUs (AMD EPYC).", "r²SCAN DFPT permittivity and Born charges with their ground state (8 atoms, 90 k-points, further k-points of its own for the field's response): 69 s on 16 vCPUs (AMD EPYC).", "Together these used 3.7 vCPU-hours."]}}